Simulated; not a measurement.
{"formula": "K2FeF5", "space_group": "Pnma", "property": "infrared spectrum", "method": {"name": "r²SCAN+U (U = 2.5 eV on Fe), from the harmonic vibrations at Γ and the Born charges, with those charges from Berry phases, and with the electronic permittivity in HSE06", "program": "dft", "known_error": "In our tests of r²SCAN on 200 measured infrared and Raman lines of 41 crystals, half of the frequencies were within 1.6% and nine in ten within 7%, soft ones worst, but no intensity was compared with a measurement; none of those tests was on a magnet."}, "notes": ["In our tests HSE06's electronic permittivity was 5% below the measured one in MnO, and 7 to 25% below PBEsol+U's in four oxides.", "By symmetry, the optical modes are 13Ag + 8B1g + 13B2g + 8B3g, seen in Raman spectra alone; 15B1u + 10B2u + 15B3u, seen in infrared spectra alone; and 11Au, seen in neither.", "Only a few kinds of bond are examined in naming a mode's motion, so it may also stretch others.", "The lines are at their harmonic, transverse frequencies. Stability away from Γ wasn't calculated. Intensities are areas, averaged over directions and for a mole of the formula as it's written. A relative one has the largest as 100, and is null where symmetry forbids the line. Brackets give the direction of the field that is absorbed. Only the main shares of the kinetic energy are given.", "The remaining notes are on the crystal's structure and ground state.", "In our tests on five chlorides and bromides, the gap in r²SCAN with a U was up to 1.5 eV too narrow. We have tested no fluoride, whose gap may be several eV too narrow.", "r²SCAN+U can choose the wrong magnetic order, or give one to a crystal that really has none."], "caution": "Some of these results are doubtful; see the notes after them.", "values": {"infrared_active_lines": 40, "strongest_line_cm-1": 482, "its_intensity_km_per_mol": 342, "total_intensity_km_per_mol": 1870, "highest_polar_longitudinal_frequency_cm-1": 582, "lines": [{"frequency_cm-1": 37, "symmetry": "Au", "relative_intensity": null, "raman_active": false, "kinetic_energy": "F 89%"}, {"frequency_cm-1": 46, "symmetry": "B2g", "relative_intensity": null, "raman_active": true, "kinetic_energy": "F 53%, K 35%"}, {"frequency_cm-1": 51, "symmetry": "B1u (∥ c)", "relative_intensity": 0, "raman_active": false, "kinetic_energy": "F 43%, K 31%, Fe 26%"}, {"frequency_cm-1": 61, "symmetry": "Au", "relative_intensity": null, "raman_active": false, "kinetic_energy": "F 59%, Fe 23%, K 18%"}, {"frequency_cm-1": 61, "symmetry": "B3u (∥ a)", "relative_intensity": 3, "raman_active": false, "kinetic_energy": "F 63%, K 35%"}, {"frequency_cm-1": 63, "symmetry": "B2u (∥ b)", "relative_intensity": 0, "raman_active": false, "kinetic_energy": "F 97%"}, {"frequency_cm-1": 68, "symmetry": "Ag", "relative_intensity": null, "raman_active": true, "kinetic_energy": "K 51%, F 38%"}, {"frequency_cm-1": 75, "symmetry": "B2u (∥ b)", "relative_intensity": 0, "raman_active": false, "kinetic_energy": "F 97%"}, {"frequency_cm-1": 83, "symmetry": "B3u (∥ a)", "relative_intensity": 5, "raman_active": false, "kinetic_energy": "K 88%"}, {"frequency_cm-1": 88, "symmetry": "B1u (∥ c)", "relative_intensity": 0, "raman_active": false, "kinetic_energy": "F 66%, K 34%"}, {"frequency_cm-1": 91, "symmetry": "Ag", "relative_intensity": null, "raman_active": true, "kinetic_energy": "K 98%"}, {"frequency_cm-1": 93, "symmetry": "B3g", "relative_intensity": null, "raman_active": true, "kinetic_energy": "K 65%, F 34%"}, {"frequency_cm-1": 95, "symmetry": "Au", "relative_intensity": null, "raman_active": false, "kinetic_energy": "F 76%, K 24%"}, {"frequency_cm-1": 99, "symmetry": "B1g", "relative_intensity": null, "raman_active": true, "kinetic_energy": "K 72%, F 25%"}, {"frequency_cm-1": 100, "symmetry": "B3g", "relative_intensity": null, "raman_active": true, "kinetic_energy": "F 65%, K 26%"}, {"frequency_cm-1": 100, "symmetry": "B2g", "relative_intensity": null, "raman_active": true, "kinetic_energy": "K 80%, F 17%"}, {"frequency_cm-1": 102, "symmetry": "B1u (∥ c)", "relative_intensity": 0, "raman_active": false, "kinetic_energy": "F 50%, K 37%"}, {"frequency_cm-1": 103, "symmetry": "B1g", "relative_intensity": null, "raman_active": true, "kinetic_energy": "F 83%"}, {"frequency_cm-1": 105, "symmetry": "B3u (∥ a)", "relative_intensity": 6, "raman_active": false, "kinetic_energy": "F 43%, K 37%, Fe 21%"}, {"frequency_cm-1": 107, "symmetry": "Au", "relative_intensity": null, "raman_active": false, "kinetic_energy": "K 89%"}, {"frequency_cm-1": 107, "symmetry": "Ag", "relative_intensity": null, "raman_active": true, "kinetic_energy": "K 55%, F 35%"}, {"frequency_cm-1": 110, "symmetry": "B1g", "relative_intensity": null, "raman_active": true, "kinetic_energy": "K 57%, F 32%"}, {"frequency_cm-1": 117, "symmetry": "B3u (∥ a)", "relative_intensity": 9, "raman_active": false, "kinetic_energy": "K 38%, F 37%, Fe 25%"}, {"frequency_cm-1": 120, "symmetry": "Ag", "relative_intensity": null, "raman_active": true, "kinetic_energy": "K 75%, F 23%"}, {"frequency_cm-1": 124, "symmetry": "B2u (∥ b)", "relative_intensity": 41, "raman_active": false, "kinetic_energy": "K 66%, F 29%"}, {"frequency_cm-1": 127, "symmetry": "B3g", "relative_intensity": null, "raman_active": true, "kinetic_energy": "K 86%"}, {"frequency_cm-1": 129, "symmetry": "Ag", "relative_intensity": null, "raman_active": true, "kinetic_energy": "K 62%, F 23%, Fe 15%"}, {"frequency_cm-1": 130, "symmetry": "B2g", "relative_intensity": null, "raman_active": true, "kinetic_energy": "K 81%"}, {"frequency_cm-1": 130, "symmetry": "B1u (∥ c)", "relative_intensity": 10, "raman_active": false, "kinetic_energy": "K 86%"}, {"frequency_cm-1": 131, "symmetry": "Au", "relative_intensity": null, "raman_active": false, "kinetic_energy": "K 53%, F 42%"}, {"frequency_cm-1": 132, "symmetry": "B2u (∥ b)", "relative_intensity": 2, "raman_active": false, "kinetic_energy": "K 91%"}, {"frequency_cm-1": 132, "symmetry": "B3u (∥ a)", "relative_intensity": 10, "raman_active": false, "kinetic_energy": "K 61%, F 36%"}, {"frequency_cm-1": 143, "symmetry": "B1u (∥ c)", "relative_intensity": 10, "raman_active": false, "kinetic_energy": "K 77%, F 16%"}, {"frequency_cm-1": 145, "symmetry": "B2g", "relative_intensity": null, "raman_active": true, "kinetic_energy": "K 63%, F 21%, Fe 15%"}, {"frequency_cm-1": 147, "symmetry": "B1g", "relative_intensity": null, "raman_active": true, "kinetic_energy": "K 52%, F 46%"}, {"frequency_cm-1": 150, "symmetry": "B3g", "relative_intensity": null, "raman_active": true, "kinetic_energy": "F 89%"}, {"frequency_cm-1": 155, "symmetry": "B3g", "relative_intensity": null, "raman_active": true, "kinetic_energy": "F 75%, K 18%"}, {"frequency_cm-1": 157, "symmetry": "Au", "relative_intensity": null, "raman_active": false, "kinetic_energy": "F 98%"}, {"frequency_cm-1": 157, "symmetry": "B3u (∥ a)", "relative_intensity": 5, "raman_active": false, "kinetic_energy": "K 72%, F 18%"}, {"frequency_cm-1": 157, "symmetry": "B2u (∥ b)", "relative_intensity": 2, "raman_active": false, "kinetic_energy": "F 99%"}, {"frequency_cm-1": 159, "symmetry": "B2g", "relative_intensity": null, "raman_active": true, "kinetic_energy": "K 79%"}, {"frequency_cm-1": 160, "symmetry": "B1u (∥ c)", "relative_intensity": 12, "raman_active": false, "kinetic_energy": "F 55%, K 42%"}, {"frequency_cm-1": 168, "symmetry": "B1g", "relative_intensity": null, "raman_active": true, "kinetic_energy": "F 94%"}, {"frequency_cm-1": 176, "symmetry": "Au", "relative_intensity": null, "raman_active": false, "kinetic_energy": "F 89%"}, {"frequency_cm-1": 177, "symmetry": "B2g", "relative_intensity": null, "raman_active": true, "kinetic_energy": "F 50%, K 37%"}, {"frequency_cm-1": 178, "symmetry": "B3u (∥ a)", "relative_intensity": 4, "raman_active": false, "kinetic_energy": "F 74%, K 24%"}, {"frequency_cm-1": 178, "symmetry": "Ag", "relative_intensity": null, "raman_active": true, "kinetic_energy": "F 51%, K 39%"}, {"frequency_cm-1": 183, "symmetry": "B2u (∥ b)", "relative_intensity": 0, "raman_active": false, "kinetic_energy": "F 97%"}, {"frequency_cm-1": 186, "symmetry": "B1u (∥ c)", "relative_intensity": 6, "raman_active": false, "kinetic_energy": "F 52%, K 46%"}, {"frequency_cm-1": 204, "symmetry": "Ag", "relative_intensity": null, "raman_active": true, "kinetic_energy": "F 76%"}, {"frequency_cm-1": 205, "symmetry": "B2g", "relative_intensity": null, "raman_active": true, "kinetic_energy": "F 66%, Fe 29%"}, {"frequency_cm-1": 215, "symmetry": "Ag", "relative_intensity": null, "raman_active": true, "kinetic_energy": "F 72%, Fe 22%"}, {"frequency_cm-1": 218, "symmetry": "B2g", "relative_intensity": null, "raman_active": true, "kinetic_energy": "F 87%"}, {"frequency_cm-1": 219, "symmetry": "B3g", "relative_intensity": null, "raman_active": true, "kinetic_energy": "F 99%"}, {"frequency_cm-1": 224, "symmetry": "B1g", "relative_intensity": null, "raman_active": true, "kinetic_energy": "F 99%"}, {"frequency_cm-1": 226, "symmetry": "B2u (∥ b)", "relative_intensity": 44, "raman_active": false, "kinetic_energy": "F 59%, Fe 40%"}, {"frequency_cm-1": 229, "symmetry": "Au", "relative_intensity": null, "raman_active": false, "kinetic_energy": "F 62%, Fe 38%"}, {"frequency_cm-1": 241, "symmetry": "B3u (∥ a)", "relative_intensity": 11, "raman_active": false, "kinetic_energy": "F 87%"}, {"frequency_cm-1": 243, "symmetry": "B1u (∥ c)", "relative_intensity": 2, "raman_active": false, "kinetic_energy": "F 75%, Fe 22%"}, {"frequency_cm-1": 255, "symmetry": "B1u (∥ c)", "relative_intensity": 22, "raman_active": false, "kinetic_energy": "F 75%, Fe 21%"}, {"frequency_cm-1": 260, "symmetry": "B3u (∥ a)", "relative_intensity": 26, "raman_active": false, "kinetic_energy": "F 67%, Fe 29%"}, {"frequency_cm-1": 260, "symmetry": "Ag", "relative_intensity": null, "raman_active": true, "kinetic_energy": "F 85%"}, {"frequency_cm-1": 262, "symmetry": "Au", "relative_intensity": null, "raman_active": false, "kinetic_energy": "F 100%"}, {"frequency_cm-1": 267, "symmetry": "B2u (∥ b)", "relative_intensity": 0, "raman_active": false, "kinetic_energy": "F 100%"}, {"frequency_cm-1": 268, "symmetry": "B3g", "relative_intensity": null, "raman_active": true, "kinetic_energy": "F 58%, Fe 41%"}, {"frequency_cm-1": 269, "symmetry": "B1g", "relative_intensity": null, "raman_active": true, "kinetic_energy": "F 55%, Fe 40%"}, {"frequency_cm-1": 273, "symmetry": "B3u (∥ a)", "relative_intensity": 0, "raman_active": false, "kinetic_energy": "F 99%"}, {"frequency_cm-1": 278, "symmetry": "B1u (∥ c)", "relative_intensity": 1, "raman_active": false, "kinetic_energy": "F 92%"}, {"frequency_cm-1": 279, "symmetry": "B2g", "relative_intensity": null, "raman_active": true, "kinetic_energy": "F 80%"}, {"frequency_cm-1": 291, "symmetry": "Ag", "relative_intensity": null, "raman_active": true, "kinetic_energy": "F 60%, Fe 37%"}, {"frequency_cm-1": 296, "symmetry": "B1u (∥ c)", "relative_intensity": 3, "raman_active": false, "kinetic_energy": "F 81%, Fe 16%"}, {"frequency_cm-1": 297, "symmetry": "B2g", "relative_intensity": null, "raman_active": true, "kinetic_energy": "F 66%, Fe 27%"}, {"frequency_cm-1": 300, "symmetry": "B3u (∥ a)", "relative_intensity": 0, "raman_active": false, "kinetic_energy": "F 88%"}, {"frequency_cm-1": 384, "symmetry": "Au", "relative_intensity": null, "raman_active": false, "kinetic_energy": "F 100%", "motion": "stretches Fe–F"}, {"frequency_cm-1": 384, "symmetry": "B3u (∥ a)", "relative_intensity": 11, "raman_active": false, "kinetic_energy": "F 99%", "motion": "stretches Fe–F"}, {"frequency_cm-1": 384, "symmetry": "B2u (∥ b)", "relative_intensity": 4, "raman_active": false, "kinetic_energy": "F 100%", "motion": "stretches Fe–F"}, {"frequency_cm-1": 387, "symmetry": "B1u (∥ c)", "relative_intensity": 0, "raman_active": false, "kinetic_energy": "F 99%", "motion": "stretches Fe–F"}, {"frequency_cm-1": 428, "symmetry": "Ag", "relative_intensity": null, "raman_active": true, "kinetic_energy": "F 87%", "motion": "stretches Fe–F"}, {"frequency_cm-1": 439, "symmetry": "B2g", "relative_intensity": null, "raman_active": true, "kinetic_energy": "F 84%, Fe 16%", "motion": "stretches Fe–F"}, {"frequency_cm-1": 482, "symmetry": "B2u (∥ b)", "relative_intensity": 100, "raman_active": false, "kinetic_energy": "F 74%, Fe 26%", "motion": "stretches Fe–F"}, {"frequency_cm-1": 482, "symmetry": "Au", "relative_intensity": null, "raman_active": false, "kinetic_energy": "F 74%, Fe 26%", "motion": "stretches Fe–F"}, {"frequency_cm-1": 484, "symmetry": "B1u (∥ c)", "relative_intensity": 85, "raman_active": false, "kinetic_energy": "F 74%, Fe 26%", "motion": "stretches Fe–F"}, {"frequency_cm-1": 487, "symmetry": "B3g", "relative_intensity": null, "raman_active": true, "kinetic_energy": "F 66%, Fe 33%", "motion": "stretches Fe–F"}, {"frequency_cm-1": 488, "symmetry": "B1g", "relative_intensity": null, "raman_active": true, "kinetic_energy": "F 66%, Fe 34%", "motion": "stretches Fe–F"}, {"frequency_cm-1": 494, "symmetry": "B3u (∥ a)", "relative_intensity": 87, "raman_active": false, "kinetic_energy": "F 75%, Fe 25%", "motion": "stretches Fe–F"}, {"frequency_cm-1": 510, "symmetry": "Ag", "relative_intensity": null, "raman_active": true, "kinetic_energy": "F 65%, Fe 35%", "motion": "stretches Fe–F"}, {"frequency_cm-1": 518, "symmetry": "B1u (∥ c)", "relative_intensity": 19, "raman_active": false, "kinetic_energy": "F 70%, Fe 30%", "motion": "stretches Fe–F"}, {"frequency_cm-1": 531, "symmetry": "B2g", "relative_intensity": null, "raman_active": true, "kinetic_energy": "F 68%, Fe 32%", "motion": "stretches Fe–F"}, {"frequency_cm-1": 545, "symmetry": "B3u (∥ a)", "relative_intensity": 0, "raman_active": false, "kinetic_energy": "F 90%", "motion": "stretches Fe–F"}, {"frequency_cm-1": 553, "symmetry": "Ag", "relative_intensity": null, "raman_active": true, "kinetic_energy": "F 85%, Fe 15%", "motion": "stretches Fe–F"}, {"frequency_cm-1": 554, "symmetry": "B1u (∥ c)", "relative_intensity": 6, "raman_active": false, "kinetic_energy": "F 97%", "motion": "stretches Fe–F"}, {"frequency_cm-1": 559, "symmetry": "B2g", "relative_intensity": null, "raman_active": true, "kinetic_energy": "F 82%, Fe 17%", "motion": "stretches Fe–F"}, {"frequency_cm-1": 569, "symmetry": "B3u (∥ a)", "relative_intensity": 0, "raman_active": false, "kinetic_energy": "F 72%, Fe 28%", "motion": "stretches Fe–F"}]}, "structure": {"cell": {"a": 7.326, "b": 5.662, "c": 11.519}, "sites": [["K", "4c", 0.0171, 0.25, 0.223], ["K", "4c", 0.3417, 0.25, 0.9152], ["Fe", "4c", 0.3279, 0.25, 0.5632], ["F", "4a", 0, 0, 0], ["F", "4c", 0.2197, 0.25, 0.4098], ["F", "4c", 0.4761, 0.25, 0.6981], ["F", "8d", 0.1743, 0.0031, 0.6151]], "relaxed_in": "r²SCAN+U (U = 2.5 eV on Fe)", "starting_structure": "a measured one from the Crystallography Open Database"}, "ground_state": {"method": "r²SCAN+U", "program": "dft", "energy_above_hull_meV_per_atom": 0, "magnetic_order": "antiferromagnetic"}, "notes_on_the_results": {"notes": ["The second strongest line, at 494 cm⁻¹, is 87% as strong as the strongest, so a small error could make them change places.", "The Born charges, as means over directions and each element's atoms, are 1.20 for K, 3.19 for Fe and −1.12 for F. A line's dipole needn't follow from the mean Born charges, since their principal values run from −2.15 to −0.70 for F."]}, "run_times": {"this_property": ["r²SCAN+U finite-difference Γ-point phonons with their ground state (32 atoms, 24 k-points, spin-polarised): 19 min on 16 vCPUs (Intel Xeon).", "r²SCAN+U single point with Berry-phase polarisation, 30 runs (32 atoms, 32 k-points, spin-polarised): 26 to 48 s each on 16 vCPUs, summing to 17 min.", "HSE06 single point (32 atoms, 8 k-points, spin-polarised): 92 s on 16 vCPUs (Intel Xeon).", "HSE06 DFPT permittivity and Born charges with their ground state (32 atoms, 8 k-points, further k-points of its own for the field's response, spin-polarised): 8.1 min on 32 vCPUs (Intel Xeon).", "Together these used 14 vCPU-hours."]}}